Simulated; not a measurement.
{"material": "AlN with Yb on 33.3% of the cation sites, stress-free", "series": ["AlN with 16 X on cation sites, in a cell of 48 formula units, stress-free: the element X changes", "AlN with n Yb on cation sites, in a cell of 48 formula units, stress-free: the number n changes"], "method": "Plane-wave PAW DFT in our DFT code, with static nuclei, in a neutral periodic cell of 48 formula units, Al32Yb16N48. Structures were searched with the learned potential PET-MAD, which also proposed the steps, and relaxed on r²SCAN+rVV10's forces at the k-point (¼, ¼, ¼). Values in r²SCAN, PBEsol and LDA are each relaxed again in that functional, on its own lattice, and HSE06's are single points on the r²SCAN+rVV10 structures. Energies, gaps and charges are taken on four k-points that include Γ, after a search for lower electronic states, which also tries spin in the main method, and in the others if the gap is narrow. A gap is between the last filled and the first empty level there, a defect's included. The smooth cutoff is centred at 570 eV, or 510 eV in HSE06. The cell's size and c/a are free, and it keeps its hexagonal or cubic shape. The cations are in one fixed quasi-random arrangement. The 4f shell of Yb is held in the core. Coordinations are Hoppe's effective ones, with their weighted bond lengths. The layered structure is the wurtzite's own cell, relaxed with each column's mean buckling held at zero, so it needn't be a minimum. Rock salt and zinc blende have a quasi-random arrangement of their own. Two cells' levels are lined up by the mean electrostatic potential at their N atoms. There is no vibrational, surface or interface energy.", "known_errors": ["The checks against measurements give mean differences, for r²SCAN+rVV10 unless another method is named. Our marks were set beforehand. A value's is in brackets, and changes between compositions or stresses have to be within 50% of their size, with 80% going the right way.", "The lattice constant a, against AlScN and GaScN films: 0.8% off on 13 values (mark 1%); the changes are 31% off; 9 of 9 go the right way. This met our marks.", "The ratio c/a, against AlScN, AlBN, GaScN and ZnMgO films: 0.9% off on 20 values (mark 1.5%); the changes are 33% off; 12 of 12 go the right way. This met our marks.", "The HSE06 gap, against AlScN, AlBN, AlYN and ZnMgO films: 12% off on 13 values (mark 10%); the changes are 39% off; 7 of 8 go the right way. This missed our marks.", "The dopant's share past which rock salt is lower than wurtzite, against where it first appears in films: 33% off on 4 values (mark 25%). This missed our marks. It's 49% against 35 to 40% in AlScN, 37% against 58% in ZnMgO, and 19% against 30% in AlCrN.", "Other dopants weren't checked, nor the effects of vacancies or strain.", "VASP's r²SCAN+rVV10 differs by 1% on 7 energies (of 339 meV per formula unit on average).", "In undoped crystals, on 33 energies (of 350 meV per formula unit on average), the differences from the RPA are 3% for r²SCAN+rVV10, 5% for r²SCAN, 9% for PBEsol, 6% for LDA and 4% for HSE06.", "A doped cell's stress-free phases are searched twice, the second time harder. So a lower form may remain.", "Another quasi-random arrangement of the dopants changed 36 energies between phases by 5% on average, and 27 meV per formula unit at most."], "energy_over_the_wurtzite_phase_meV_per_formula_unit": {"layered hexagonal (held flat)": {"r²SCAN+rVV10": 179.7, "r²SCAN": 188.6, "PBEsol": 143.0, "LDA": 140.2, "HSE06": 181.7, "methods_agree_on_the_sign": "yes"}, "rock salt": {"r²SCAN+rVV10": 260.7, "r²SCAN": 304.1, "PBEsol": 189.4, "LDA": 177.9, "HSE06": 280.5, "methods_agree_on_the_sign": "yes"}, "zinc blende": {"r²SCAN+rVV10": 100.8, "r²SCAN": 99.7, "PBEsol": 95.3, "LDA": 98.3, "HSE06": 104.2, "methods_agree_on_the_sign": "yes"}}, "lowest_of_these": {"r²SCAN+rVV10": "wurtzite", "r²SCAN": "wurtzite", "PBEsol": "wurtzite", "LDA": "wurtzite", "HSE06": "wurtzite"}, "changes": {"from": "AlN, stress-free", "the layered hexagonal (held flat) phase's energy over the wurtzite phase's, in meV per formula unit": {"r²SCAN+rVV10": -37.7, "r²SCAN": -38.8, "PBEsol": -41.7, "LDA": -41.0, "HSE06": -34.2, "methods_agree_on_the_sign": "yes"}, "the rock salt phase's energy over the wurtzite phase's, in meV per formula unit": {"r²SCAN+rVV10": -40.2, "r²SCAN": -38.1, "PBEsol": -19.3, "LDA": -16.1, "HSE06": -9.9, "methods_agree_on_the_sign": "yes"}, "the zinc blende phase's energy over the wurtzite phase's, in meV per formula unit": {"r²SCAN+rVV10": 52.9, "r²SCAN": 51.4, "PBEsol": 50.8, "LDA": 53.2, "HSE06": 51.9, "methods_agree_on_the_sign": "yes"}, "the wurtzite phase's gap, in eV": {"r²SCAN+rVV10": -1.42, "r²SCAN": -1.41, "PBEsol": -1.19, "LDA": -1.4, "HSE06": -1.44, "methods_agree_on_the_sign": "yes"}, "the wurtzite phase's last filled and first empty levels, in eV": {"HSE06": [0.17, -1.26]}}, "phases": {"wurtzite": {"search": "PET-MAD relaxed 51 starts, of which 51 kept this phase, and r²SCAN+rVV10 refined 2.", "r²SCAN+rVV10": {"a_A": 3.322, "c_A": 5.121, "c_over_a": 1.541, "mean_u": 0.393, "least_and_most_buckling_of_a_column_A": [0.29, 0.7], "volume_per_cation_site_A3": 24.48, "by_element": {"Al": {"coordination": 3.9, "bond_A": 1.918, "bader_charge_e": 2.49}, "Yb": {"coordination": 4.0, "bond_A": 2.185, "bader_charge_e": 1.91}, "N": {"coordination": 3.5, "bond_A": 1.963, "bader_charge_e": -2.29}}}, "r²SCAN": {"a_A": 3.327, "c_A": 5.136}, "PBEsol": {"a_A": 3.329, "c_A": 5.114}, "LDA": {"a_A": 3.302, "c_A": 5.064}, "gap_eV": {"r²SCAN+rVV10": 3.47, "r²SCAN": 3.49, "PBEsol": 2.92, "LDA": 3.02, "HSE06": 4.19}}, "layered hexagonal (held flat)": {"r²SCAN+rVV10": {"a_A": 3.49, "c_A": 4.478, "c_over_a": 1.283, "mean_u": 0.5, "least_and_most_buckling_of_a_column_A": [0.0, 0.0], "volume_per_cation_site_A3": 23.62, "by_element": {"Al": {"coordination": 4.2, "bond_A": 1.973, "bader_charge_e": 2.5}, "Yb": {"coordination": 4.7, "bond_A": 2.207, "bader_charge_e": 1.91}, "N": {"coordination": 4.1, "bond_A": 2.028, "bader_charge_e": -2.3}}}, "r²SCAN": {"a_A": 3.5, "c_A": 4.486}, "PBEsol": {"a_A": 3.5, "c_A": 4.461}, "LDA": {"a_A": 3.471, "c_A": 4.417}, "gap_eV": {"r²SCAN+rVV10": 1.95, "r²SCAN": 2.02, "PBEsol": 1.51, "LDA": 1.43, "HSE06": 2.64}, "last_filled_and_first_empty_levels'_shifts_from_the_wurtzite_phase_eV": {"HSE06": [1.2, -0.35]}}, "rock salt": {"search": "PET-MAD relaxed 51 starts, of which 51 kept this phase, and r²SCAN+rVV10 refined 2.", "r²SCAN+rVV10": {"a_A": 4.356, "volume_per_cation_site_A3": 20.67, "by_element": {"Al": {"coordination": 5.2, "bond_A": 2.06, "bader_charge_e": 2.5}, "Yb": {"coordination": 5.7, "bond_A": 2.271, "bader_charge_e": 1.93}, "N": {"coordination": 5.1, "bond_A": 2.112, "bader_charge_e": -2.31}}}, "r²SCAN": {"a_A": 4.369}, "PBEsol": {"a_A": 4.355}, "LDA": {"a_A": 4.316}, "gap_eV": {"r²SCAN+rVV10": 2.0, "r²SCAN": 2.06, "PBEsol": 1.47, "LDA": 1.38, "HSE06": 2.69}, "last_filled_and_first_empty_levels'_shifts_from_the_wurtzite_phase_eV": {"HSE06": [0.97, -0.54]}}, "zinc blende": {"search": "PET-MAD relaxed 51 starts, of which 51 kept this phase, and r²SCAN+rVV10 refined 2.", "r²SCAN+rVV10": {"a_A": 4.618, "volume_per_cation_site_A3": 24.61, "by_element": {"Al": {"coordination": 4.0, "bond_A": 1.919, "bader_charge_e": 2.48}, "Yb": {"coordination": 4.0, "bond_A": 2.182, "bader_charge_e": 1.89}, "N": {"coordination": 3.6, "bond_A": 1.965, "bader_charge_e": -2.28}}}, "r²SCAN": {"a_A": 4.626}, "PBEsol": {"a_A": 4.622}, "LDA": {"a_A": 4.583}, "gap_eV": {"r²SCAN+rVV10": 3.15, "r²SCAN": 3.19, "PBEsol": 2.67, "LDA": 2.68, "HSE06": 3.87}, "last_filled_and_first_empty_levels'_shifts_from_the_wurtzite_phase_eV": {"HSE06": [-0.06, -0.38]}}}, "r²SCAN+rVV10_structure_of_the_wurtzite_phase": {"cell_A": [[9.967, 0.0, 0.0], [0.0, 11.509, 0.0], [0.0, 0.0, 10.242]], "fractional_positions": {"Al": "0.9989 0.0148 0.9983; 0.1664 0.2417 0.0002; 0.9965 0.1575 0.2494; 0.9920 0.0111 0.5044; 0.1463 0.2557 0.5024; 0.9925 0.1713 0.7515; 0.1602 0.4117 0.7525; 0.9898 0.6743 0.2638; 0.1529 0.9287 0.2608; 0.9868 0.4948 0.5144; 0.9913 0.6704 0.7434; 0.1562 0.9222 0.7515; 0.3316 0.1690 0.2659; 0.5098 0.4054 0.2624; 0.5154 0.2478 0.4944; 0.3399 0.4937 0.0099; 0.5039 0.7451 0.9963; 0.5169 0.9205 0.2625; 0.5190 0.7504 0.5081; 0.5097 0.9088 0.7432; 0.8315 0.2449 0.9940; 0.6741 0.1581 0.2632; 0.6789 0.9965 0.5043; 0.8329 0.2480 0.5074; 0.6764 0.1621 0.7422; 0.8293 0.4116 0.7478; 0.6559 0.4968 0.9960; 0.8406 0.9222 0.2624; 0.6804 0.5019 0.5092; 0.8286 0.7510 0.5098; 0.6746 0.6679 0.7485; 0.8418 0.9242 0.7431", "Yb": "0.1560 0.4084 0.2356; 0.9923 0.4945 0.9763; 0.1520 0.7583 0.0059; 0.1548 0.7570 0.4910; 0.3364 0.9952 0.0079; 0.5051 0.2549 0.0093; 0.3409 0.9994 0.4827; 0.3274 0.1636 0.7322; 0.5077 0.4154 0.7375; 0.3414 0.6744 0.2378; 0.3311 0.4918 0.4842; 0.3338 0.6714 0.7520; 0.6716 0.9996 0.9956; 0.8302 0.4093 0.2502; 0.8268 0.7589 0.9897; 0.6716 0.6677 0.2488", "N": "0.9966 0.0021 0.1897; 0.1648 0.2218 0.1882; 0.9906 0.1693 0.4392; 0.1333 0.4115 0.4466; 0.0001 0.0111 0.6897; 0.1387 0.2588 0.6877; 0.9993 0.1756 0.9401; 0.1856 0.4037 0.9523; 0.9905 0.5264 0.1865; 0.1480 0.7650 0.2281; 0.9732 0.6530 0.4514; 0.1421 0.9384 0.4401; 0.9959 0.4986 0.7093; 0.1450 0.7616 0.7076; 0.9925 0.6686 0.9222; 0.1491 0.9355 0.9363; 0.3397 0.0008 0.2345; 0.5051 0.2401 0.2261; 0.3276 0.1943 0.4551; 0.5301 0.4097 0.4509; 0.3341 0.9740 0.6999; 0.5217 0.2347 0.6790; 0.3248 0.1711 0.9440; 0.4950 0.4305 0.9458; 0.3516 0.4823 0.2070; 0.5115 0.7775 0.1771; 0.3551 0.6805 0.4560; 0.5328 0.9053 0.4448; 0.3118 0.4905 0.6942; 0.5247 0.7521 0.6899; 0.3395 0.6581 0.9779; 0.5042 0.8942 0.9248; 0.6749 0.0010 0.2129; 0.8332 0.2273 0.1830; 0.6764 0.1604 0.4487; 0.8315 0.4108 0.4650; 0.6734 0.9984 0.6935; 0.8334 0.2486 0.6927; 0.6793 0.1726 0.9253; 0.8047 0.4028 0.9376; 0.6491 0.4871 0.1816; 0.8491 0.7679 0.2035; 0.6733 0.6634 0.4601; 0.8399 0.9168 0.4522; 0.6903 0.5119 0.6914; 0.8329 0.7573 0.6989; 0.6510 0.6540 0.9380; 0.8555 0.9348 0.9252"}}, "run_times": ["one phase's search with PET-MAD, and its r²SCAN+rVV10 relaxations in our DFT code (96 atoms): 183 s on 4 vCPUs (AMD EPYC).", "one phase's search with PET-MAD, and its r²SCAN+rVV10 relaxations in our DFT code, 5 runs (96 atoms): 157 to 283 s each on 8 vCPUs (AMD EPYC, Intel Xeon).", "one route's r²SCAN+rVV10 relaxations and elastic bands in our DFT code, with starts and steps from PET-MAD (96 atoms): 1,616 s on 8 vCPUs (Intel Xeon).", "r²SCAN+rVV10 single points in our DFT code, with a search for lower electronic states and Bader charges (96 atoms): 745 s on 8 vCPUs (AMD EPYC 9755).", "the phases, bands and saddle relaxed again in r²SCAN, in our DFT code, with steps from PET-MAD (96 atoms): 660 s on 8 vCPUs (Intel Xeon).", "r²SCAN single points in our DFT code, with a search for lower electronic states (96 atoms): 496 s on 8 vCPUs (Intel Xeon).", "the phases, bands and saddle relaxed again in PBEsol, in our DFT code, with steps from PET-MAD (96 atoms): 423 s on 8 vCPUs (Intel Xeon).", "PBEsol single points in our DFT code, with a search for lower electronic states (96 atoms): 519 s on 8 vCPUs (Intel Xeon).", "the phases, bands and saddle relaxed again in LDA, in our DFT code, with steps from PET-MAD (96 atoms): 412 s on 8 vCPUs (Intel Xeon).", "LDA single points in our DFT code, with a search for lower electronic states (96 atoms): 286 s on 8 vCPUs (Intel Xeon).", "HSE06 single points in our DFT code, with a search for lower electronic states (96 atoms): 1,088 s on 16 vCPUs (Intel Xeon)."]}